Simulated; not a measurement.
{"material": "ScNiSi on Ga₂AsSb(001)", "family": "metallic compounds on III–V and II–VI semiconductors", "design": {"semiconductor": "Ga2AsSb", "face": "(001)", "contact": "ScNiSi"}, "name": "ScNiSi on Ga₂AsSb(001)", "semiconductor": "Ga2AsSb", "semiconductor_face": "(001)", "contact": "ScNiSi", "contact_structure": "relaxed from COD 1523283", "contact_space_group": "Pnma", "spin": "none, so any magnetic order is left out", "terminating_element": null, "segregated_element": null, "method": "Periodic cells of alternating semiconductor and contact, each with two interfaces and its own orientation of the contact, which takes the strain. The learned potential PET-MAD chose each cell's endings and arrangement. Our DFT code then relaxed all but the semiconductor's middle in r²SCAN (PAW, 480 eV). A barrier joins r²SCAN's Fermi level to the bulk's HSE06 band edges through the electrostatic potential in that middle, with spin–orbit coupling in the valence edge. It and the interface energy are means of the cell's two interfaces. The interface energy is against the bulk semiconductor and the strained contact, whose strain energy is the learned potential's, at the chemical potentials given, which are in the middle of any range that is left free, and against the pure element for any added atoms. That with no reservoir has each cell at the potentials that favour it least, of those that the two crystals allow with the difference between the two mixed elements held as given. A relaxation has settled once its forces are under 0.12 eV/Å and the next step promises under 0.03 eV, or once they are under 0.35 eV/Å and two steps have gained under 0.03 eV.", "check_against_measurements": {"summary": "This method failed its comparison with measurements on such contacts. Against 47 published barriers of cleanly laid contacts on III–V crystals, nearly all pure metals and two on an antimony-covered face, it was 0.30 eV off (root mean square), and 0.19 eV too low on average. The difference between two contacts on one crystal was 0.22 eV off, which is worse than the 0.17 eV of predicting none, though the difference between two semiconductors under one metal did beat that. These compounds, the ordered alloys and interface energies are unchecked. So these values are this method's, and aren't known to be a real contact's.", "properties": {}}, "notes": ["arsenic's chemical potential is against its layers as r²SCAN relaxed them, which lie much further apart than in grey arsenic", "every interface is clean and at 0 K; the search lets the outer 3 to 4 Å of each crystal mix, which for a reactive metal can take up most or all of the contact, as that may be only 11 Å thick", "the search is short and can miss the lowest arrangement, and the barriers have no image lowering or band bending", "the k-mesh is shifted to leave out the zone's centre, so states at a band's very edge aren't sampled; a negative barrier means that the Fermi level lies in the band, and its size is rough", "VASP supplied the band edges' small steps from the k-mesh to the true extrema, and the spin–orbit shift", "the two mixed elements' chemical potentials differ as the energies of formation of GaAs and GaSb do, or as nearly as the contact allows", "Ga₂AsSb is an ordered crystal, which stands for the alloy with equal parts", "a parent compound's calculated gap is 0.2 to 0.4 eV too narrow, so this crystal's is probably narrower than the real alloy's"], "caution": "Some of these results are doubtful; see the notes after them.", "electron_barrier_eV": -0.01, "hole_barrier_eV": 0.43, "hse06_band_gap_eV": 0.41, "interface_energy_J_per_m2": 0.42, "interface_energy_with_no_reservoir_J_per_m2": 1.72, "values_are": "means over the cells", "cells_without_a_result": 0, "barrier_standard_error_eV": 0.1, "barrier_standard_error_is": "from the 0.14 eV by which such a contact's cells usually scatter", "chemical_potentials_against_the_elements_eV": {"Ga": -0.2, "As": -0.63, "Sb": -0.2, "Sc": -0.92, "Ni": -0.92, "Si": -0.92}, "cells": [{"contact_face": "(001)", "contact_strains_percent": [4.7, -2.3], "area_angstrom2": 104.6, "formula": "As30Ga48Ni32Sb26Sc40Si32", "electron_barrier_eV": 0.01, "hole_barrier_eV": 0.4, "interface_energy_J_per_m2": 0.3, "k_mesh": [4, 2, 1], "largest_force_eV_per_angstrom": 0.062, "relaxation_settled": true, "thickest_mixed_layer_angstrom": 0.0, "contact_atoms": 104, "contact_atoms_over_3.6_angstrom_from_the_semiconductors": 72, "structure_from_the_learned_potential": {"lattice_angstrom": [[8.351, 0.0, 0.0], [0.0, 12.527, 0.0], [0.033, -4.669, 40.566]], "species": ["Si", "Si", "Si", "Si", "Ni", "Ni", "Ni", "Ni", "Ni", "Ni", "Ni", "Ni", "Si", "Si", "Si", "Si", "Sc", "Sc", "Sc", "Sc", "Sc", "Sc", "Sc", "Sc", "As", "As", "As", "As", "As", "As", "Ga", "Sb", "Ga", "Ga", "Ga", "Ga", "Sb", "Sb", "Sb", "Sb", "Sb", "Sb", "Ga", "Ga", "Ga", "Ga", "Ga", "Ga", "As", "As", "As", "As", "As", "As", "Ga", "Ga", "Ga", "Ga", "Ga", "Ga", "Sb", "Sb", "Sb", "Sb", "Sb", "Sb", "Ga", "Ga", "Ga", "Ga", "Ga", "Ga", "As", "As", "As", "As", "As", "As", "Ga", "Ga", "Ga", "Ga", "Ga", "Ga", "Sb", "Sb", "Sb", "Sb", "Sb", "Sb", "Ga", "Ga", "Ga", "Ga", "Ga", "Ga", "As", "As", "As", "As", "As", "As", "Ga", "Ga", "Ga", "Ga", "Ga", "Ga", "Sb", "Sb", "Sb", "Sb", "Sb", "Sb", "Ga", "Ga", "Ga", "Ga", "Ga", "Ga", "Sb", "Ga", "As", "As", "As", "As", "As", "As", "Sc", "Sc", "Sc", "Sc", "Sc", "Sc", "Sc", "Sc", "Si", "Si", "Ni", "Ni", "Si", "Si", "Ni", "Ni", "Ni", "Ni", "Ni", "Ni", "Si", "Si", "Si", "Si", "Sc", "Sc", "Sc", "Sc", "Sc", "Sc", "Sc", "Sc", "Si", "Si", "Si", "Si", "Ni", "Ni", "Ni", "Ni", "Ni", "Ni", "Ni", "Ni", "Si", "Si", "Si", "Si", "Sc", "Sc", "Sc", "Sc", "Sc", "Sc", "Sc", "Sc", "Si", "Si", "Si", "Si", "Ni", "Ni", "Ni", "Ni", "Ni", "Ni", "Ni", "Ni", "Si", "Si", "Si", "Si", "Sc", "Sc", "Sc", "Sc", "Sc", "Sc", "Sc", "Sc"], "cartesian_positions_angstrom": [[4.142, 2.684, -17.134], [8.31, 2.688, -17.132], [8.311, 8.992, -17.066], [4.145, 8.99, -17.066], [4.11, 6.525, -16.992], [-0.012, 6.53, -16.983], [4.133, 0.227, -16.84], [8.321, 0.229, -16.84], [2.048, 2.498, -16.009], [2.05, 8.865, -15.971], [6.224, 2.531, -15.989], [6.229, 8.907, -15.95], [6.22, 6.424, -15.958], [2.05, 6.416, -15.916], [6.227, 0.162, -15.868], [2.052, 0.144, -15.852], [4.143, 4.577, -15.118], [8.306, 4.581, -15.106], [8.316, 10.784, -14.839], [4.14, 10.784, -14.839], [4.171, 7.619, -14.44], [8.274, 7.616, -14.431], [4.158, 1.506, -14.382], [8.29, 1.506, -14.383], [2.05, 3.303, -13.761], [6.222, 3.393, -13.738], [2.043, 9.024, -13.579], [6.22, 9.052, -13.561], [6.238, 12.39, -13.304], [2.061, 12.386, -13.292], [6.224, 5.949, -13.421], [2.055, 5.928, -13.17], [6.253, 1.896, -11.805], [2.075, 1.875, -11.77], [2.083, 10.528, -11.675], [6.262, 10.566, -11.667], [7.756, 6.302, -10.439], [4.837, 6.293, -10.456], [8.33, 2.092, -10.221], [4.178, 2.087, -10.224], [-0.005, 10.425, -10.134], [4.175, 10.428, -10.139], [8.27, 4.335, -8.728], [4.268, 4.332, -8.74], [8.272, 8.215, -8.668], [4.268, 8.215, -8.685], [0.001, 0.012, -8.603], [4.166, 12.538, -8.6], [6.261, 0.016, -7.251], [6.266, 4.152, -7.255], [6.266, 8.371, -7.215], [2.084, 12.544, -7.245], [2.093, 4.237, -7.416], [2.094, 8.286, -7.38], [6.262, 10.454, -5.877], [6.263, 2.093, -5.879], [6.263, 6.258, -5.889], [2.089, 10.39, -5.935], [2.089, 2.154, -5.936], [2.088, 6.259, -5.936], [0.0, 10.439, -4.326], [8.351, 2.088, -4.326], [0.0, 6.264, -4.326], [4.176, 10.439, -4.326], [4.176, 2.088, -4.326], [4.176, 6.264, -4.326], [0.0, 0.0, -2.748], [8.351, 4.176, -2.748], [8.351, 8.351, -2.748], [4.176, 12.527, -2.748], [4.176, 4.176, -2.748], [4.176, 8.351, -2.748], [6.264, 0.0, -1.374], [6.264, 4.176, -1.374], [6.264, 8.351, -1.374], [2.088, 12.527, -1.374], [2.088, 4.176, -1.374], [2.088, 8.351, -1.374], [6.264, 10.439, 0.0], [6.264, 2.088, 0.0], [6.264, 6.264, 0.0], [2.088, 10.439, 0.0], [2.088, 2.088, 0.0], [2.088, 6.264, 0.0], [0.0, 10.439, 1.579], [8.351, 2.088, 1.579], [0.0, 6.264, 1.579], [4.176, 10.439, 1.579], [4.176, 2.088, 1.579], [4.176, 6.264, 1.579], [0.0, 0.0, 3.158], [8.351, 4.176, 3.158], [8.351, 8.351, 3.158], [4.176, 12.527, 3.158], [4.176, 4.176, 3.158], [4.176, 8.351, 3.158], [6.264, 0.0, 4.531], [6.264, 4.176, 4.531], [6.264, 8.351, 4.531], [2.088, 12.527, 4.531], [2.088, 4.176, 4.531], [2.088, 8.351, 4.531], [6.261, 10.41, 5.938], [6.262, 2.098, 5.882], [6.265, 6.278, 5.883], [2.087, 10.411, 5.942], [2.086, 2.111, 5.902], [2.09, 6.265, 5.891], [8.337, 2.062, 7.475], [4.186, 2.065, 7.474], [4.181, 6.289, 7.493], [-0.003, 6.287, 7.493], [8.347, 10.465, 7.562], [4.176, 10.468, 7.564], [8.119, 4.181, 9.014], [4.409, 4.185, 9.015], [8.303, 0.053, 9.225], [4.232, 0.06, 9.227], [4.202, 8.329, 9.17], [8.331, 8.327, 9.169], [2.087, 4.226, 10.476], [6.265, 4.178, 10.691], [2.086, 7.738, 10.802], [6.264, 7.664, 10.808], [2.086, 10.806, 10.962], [6.263, 10.776, 10.98], [2.089, 1.57, 11.07], [6.263, 1.667, 11.134], [8.341, 6.115, 11.691], [4.181, 6.117, 11.688], [4.205, 12.465, 11.878], [8.318, 12.466, 11.877], [-0.014, 9.306, 12.248], [4.188, 9.306, 12.247], [-0.004, 2.975, 12.457], [4.182, 2.974, 12.457], [6.26, 4.904, 13.186], [2.085, 4.934, 13.253], [2.088, 7.334, 13.19], [6.264, 7.339, 13.209], [2.086, 11.187, 13.326], [6.262, 11.168, 13.34], [2.09, 1.108, 13.428], [6.266, 1.098, 13.46], [4.175, 4.961, 14.254], [-0.007, 4.961, 14.255], [4.17, 11.182, 14.354], [0.001, 11.183, 14.354], [0.003, 7.436, 14.356], [4.171, 7.436, 14.355], [0.004, 1.14, 14.547], [4.172, 1.14, 14.548], [6.263, 2.988, 15.269], [6.262, 9.214, 15.236], [2.087, 2.989, 15.262], [2.086, 9.223, 15.226], [6.263, 12.377, 15.92], [6.262, 6.147, 15.788], [2.087, 12.378, 15.916], [2.086, 6.161, 15.821], [4.173, 4.339, 16.569], [4.172, 10.531, 16.625], [-0.004, 4.339, 16.569], [-0.001, 10.531, 16.625], [4.174, 1.887, 16.784], [4.173, 8.064, 16.692], [0.004, 1.886, 16.783], [0.001, 8.064, 16.692], [6.259, 4.248, 17.739], [6.26, 10.471, 17.776], [2.084, 4.243, 17.738], [2.084, 10.477, 17.779], [6.263, 1.801, 17.93], [6.262, 8.026, 17.885], [2.087, 1.799, 17.93], [2.086, 8.037, 17.89], [4.173, 6.224, 18.674], [4.174, 12.496, 18.674], [-0.004, 6.224, 18.674], [-0.004, 12.496, 18.675], [4.175, 3.11, 19.269], [4.176, 9.34, 19.257], [-0.001, 3.11, 19.269], [-0.004, 9.34, 19.257], [6.26, 4.916, 20.027], [6.259, 11.18, 20.016], [2.084, 4.919, 20.027], [2.084, 11.184, 20.019], [6.264, 1.106, 20.182], [6.263, 7.345, 20.186], [2.086, 1.105, 20.177], [2.087, 7.348, 20.184], [4.172, 5.008, 21.207], [4.17, 11.23, 21.176], [-0.005, 5.008, 21.206], [-0.005, 11.232, 21.176], [4.168, 1.17, 21.324], [4.172, 7.448, 21.384], [0.001, 1.172, 21.327], [-0.002, 7.448, 21.384], [6.26, 3.017, 22.077], [6.261, 9.261, 22.049], [2.084, 3.021, 22.077], [2.083, 9.262, 22.048], [6.261, 12.358, 22.655], [6.261, 6.115, 22.726], [2.084, 12.363, 22.668], [2.085, 6.114, 22.728]]}, "structure_relaxed_in_r2scan": {"lattice_angstrom": [[8.351, 0.0, 0.0], [0.0, 12.527, 0.0], [0.029, -4.662, 40.512]], "species": ["Si", "Si", "Si", "Si", "Ni", "Ni", "Ni", "Ni", "Ni", "Ni", "Ni", "Ni", "Si", "Si", "Si", "Si", "Sc", "Sc", "Sc", "Sc", "Sc", "Sc", "Sc", "Sc", "As", "As", "As", "As", "As", "As", "Ga", "Sb", "Ga", "Ga", "Ga", "Ga", "Sb", "Sb", "Sb", "Sb", "Sb", "Sb", "Ga", "Ga", "Ga", "Ga", "Ga", "Ga", "As", "As", "As", "As", "As", "As", "Ga", "Ga", "Ga", "Ga", "Ga", "Ga", "Sb", "Sb", "Sb", "Sb", "Sb", "Sb", "Ga", "Ga", "Ga", "Ga", "Ga", "Ga", "As", "As", "As", "As", "As", "As", "Ga", "Ga", "Ga", "Ga", "Ga", "Ga", "Sb", "Sb", "Sb", "Sb", "Sb", "Sb", "Ga", "Ga", "Ga", "Ga", "Ga", "Ga", "As", "As", "As", "As", "As", "As", "Ga", "Ga", "Ga", "Ga", "Ga", "Ga", "Sb", "Sb", "Sb", "Sb", "Sb", "Sb", "Ga", "Ga", "Ga", "Ga", "Ga", "Ga", "Sb", "Ga", "As", "As", "As", "As", "As", "As", "Sc", "Sc", "Sc", "Sc", "Sc", "Sc", "Sc", "Sc", "Si", "Si", "Ni", "Ni", "Si", "Si", "Ni", "Ni", "Ni", "Ni", "Ni", "Ni", "Si", "Si", "Si", "Si", "Sc", "Sc", "Sc", "Sc", "Sc", "Sc", "Sc", "Sc", "Si", "Si", "Si", "Si", "Ni", "Ni", "Ni", "Ni", "Ni", "Ni", "Ni", "Ni", "Si", "Si", "Si", "Si", "Sc", "Sc", "Sc", "Sc", "Sc", "Sc", "Sc", "Sc", "Si", "Si", "Si", "Si", "Ni", "Ni", "Ni", "Ni", "Ni", "Ni", "Ni", "Ni", "Si", "Si", "Si", "Si", "Sc", "Sc", "Sc", "Sc", "Sc", "Sc", "Sc", "Sc"], "cartesian_positions_angstrom": [[4.153, 2.65, -17.074], [8.314, 2.652, -17.074], [8.317, 8.976, -17.052], [4.15, 8.976, -17.052], [4.114, 6.523, -16.999], [-0.004, 6.524, -16.997], [4.14, 0.201, -16.834], [8.327, 0.202, -16.834], [2.057, 2.485, -15.965], [2.058, 8.811, -15.98], [6.234, 2.532, -15.941], [6.235, 8.868, -15.951], [6.23, 6.441, -15.948], [2.055, 6.427, -15.91], [6.233, 0.2, -15.862], [2.057, 0.158, -15.845], [4.142, 4.606, -15.094], [8.321, 4.607, -15.09], [8.332, 10.769, -14.853], [4.133, 10.77, -14.852], [4.197, 7.624, -14.436], [8.264, 7.622, -14.43], [4.165, 1.508, -14.352], [8.303, 1.508, -14.353], [2.057, 3.341, -13.775], [6.23, 3.426, -13.753], [2.052, 9.027, -13.599], [6.227, 9.035, -13.556], [6.238, 12.393, -13.298], [2.062, 12.385, -13.291], [6.23, 5.928, -13.412], [2.06, 5.988, -13.129], [6.249, 1.909, -11.819], [2.074, 1.892, -11.797], [2.08, 10.512, -11.687], [6.256, 10.545, -11.675], [7.726, 6.301, -10.43], [4.805, 6.298, -10.432], [8.333, 2.097, -10.24], [4.17, 2.096, -10.239], [-0.004, 10.411, -10.139], [4.167, 10.411, -10.14], [8.268, 4.341, -8.736], [4.256, 4.342, -8.737], [8.273, 8.196, -8.662], [4.253, 8.194, -8.667], [0.003, 0.014, -8.622], [4.16, 12.54, -8.622], [6.259, 0.014, -7.264], [6.262, 4.141, -7.26], [6.262, 8.378, -7.213], [2.083, 12.545, -7.25], [2.087, 4.23, -7.407], [2.088, 8.291, -7.357], [6.263, 10.461, -5.884], [6.263, 2.085, -5.887], [6.263, 6.252, -5.901], [2.088, 10.393, -5.938], [2.088, 2.155, -5.94], [2.088, 6.252, -5.928], [0.0, 10.439, -4.326], [8.351, 2.088, -4.326], [0.0, 6.264, -4.326], [4.176, 10.439, -4.326], [4.176, 2.088, -4.326], [4.176, 6.264, -4.326], [0.0, 0.0, -2.748], [8.351, 4.176, -2.748], [8.351, 8.351, -2.748], [4.176, 12.527, -2.748], [4.176, 4.176, -2.748], [4.176, 8.351, -2.748], [6.264, 0.0, -1.374], [6.264, 4.176, -1.374], [6.264, 8.351, -1.374], [2.088, 12.527, -1.374], [2.088, 4.176, -1.374], [2.088, 8.351, -1.374], [6.264, 10.439, 0.0], [6.264, 2.088, 0.0], [6.264, 6.264, 0.0], [2.088, 10.439, 0.0], [2.088, 2.088, 0.0], [2.088, 6.264, 0.0], [0.0, 10.439, 1.579], [8.351, 2.088, 1.579], [0.0, 6.264, 1.579], [4.176, 10.439, 1.579], [4.176, 2.088, 1.579], [4.176, 6.264, 1.579], [0.0, 0.0, 3.158], [8.351, 4.176, 3.158], [8.351, 8.351, 3.158], [4.176, 12.527, 3.158], [4.176, 4.176, 3.158], [4.176, 8.351, 3.158], [6.264, 0.0, 4.531], [6.264, 4.176, 4.531], [6.264, 8.351, 4.531], [2.088, 12.527, 4.531], [2.088, 4.176, 4.531], [2.088, 8.351, 4.531], [6.263, 10.407, 5.941], [6.263, 2.09, 5.89], [6.264, 6.279, 5.899], [2.088, 10.408, 5.941], [2.087, 2.107, 5.911], [2.088, 6.264, 5.908], [8.337, 2.049, 7.482], [4.19, 2.049, 7.482], [4.182, 6.284, 7.5], [-0.006, 6.282, 7.5], [8.351, 10.453, 7.554], [4.176, 10.454, 7.554], [8.083, 4.17, 9.016], [4.443, 4.17, 9.014], [8.312, 0.031, 9.202], [4.212, 0.031, 9.202], [4.204, 8.311, 9.178], [8.324, 8.31, 9.178], [2.088, 4.298, 10.417], [6.262, 4.208, 10.702], [2.087, 7.784, 10.781], [6.264, 7.662, 10.791], [2.087, 10.759, 10.996], [6.262, 10.738, 11.014], [2.087, 1.62, 11.108], [6.262, 1.703, 11.168], [8.354, 6.13, 11.739], [4.172, 6.13, 11.739], [4.204, 12.482, 11.839], [8.321, 12.482, 11.839], [-0.027, 9.32, 12.306], [4.2, 9.321, 12.306], [0.005, 2.977, 12.485], [4.169, 2.978, 12.485], [6.263, 4.923, 13.202], [2.087, 4.97, 13.278], [2.086, 7.332, 13.171], [6.262, 7.32, 13.207], [2.086, 11.203, 13.335], [6.262, 11.191, 13.346], [2.087, 1.093, 13.434], [6.262, 1.085, 13.471], [4.176, 4.976, 14.295], [-0.002, 4.976, 14.295], [4.175, 11.245, 14.361], [-0.002, 11.245, 14.361], [0.004, 7.443, 14.363], [4.169, 7.443, 14.362], [0.003, 1.128, 14.55], [4.17, 1.129, 14.551], [6.262, 2.984, 15.273], [6.262, 9.218, 15.248], [2.086, 2.989, 15.267], [2.087, 9.224, 15.236], [6.262, 12.38, 15.917], [6.263, 6.145, 15.808], [2.086, 12.381, 15.915], [2.087, 6.157, 15.848], [4.171, 4.332, 16.585], [4.173, 10.535, 16.617], [0.003, 4.332, 16.585], [0.0, 10.535, 16.617], [4.175, 1.885, 16.768], [4.172, 8.085, 16.685], [-0.004, 1.885, 16.768], [0.0, 8.085, 16.685], [6.263, 4.233, 17.744], [6.262, 10.469, 17.78], [2.087, 4.233, 17.757], [2.087, 10.468, 17.781], [6.261, 1.821, 17.914], [6.262, 8.046, 17.883], [2.085, 1.823, 17.911], [2.086, 8.057, 17.89], [4.176, 6.24, 18.666], [4.172, 12.506, 18.68], [-0.004, 6.24, 18.666], [-0.001, 12.506, 18.68], [4.174, 3.128, 19.248], [4.177, 9.361, 19.241], [-0.002, 3.128, 19.249], [-0.004, 9.362, 19.241], [6.262, 4.934, 20.017], [6.262, 11.198, 20.015], [2.086, 4.942, 20.014], [2.086, 11.192, 20.017], [6.26, 1.094, 20.142], [6.262, 7.338, 20.154], [2.084, 1.088, 20.133], [2.086, 7.339, 20.15], [4.176, 5.01, 21.191], [4.172, 11.221, 21.187], [-0.004, 5.01, 21.191], [0.001, 11.221, 21.188], [4.168, 1.16, 21.282], [4.172, 7.437, 21.349], [0.001, 1.16, 21.284], [0.0, 7.437, 21.349], [6.261, 3.014, 22.041], [6.262, 9.262, 22.023], [2.086, 3.018, 22.029], [2.086, 9.257, 22.035], [6.261, 12.355, 22.633], [6.262, 6.116, 22.703], [2.086, 12.347, 22.636], [2.086, 6.111, 22.691]]}}, {"contact_face": "(011)", "contact_strains_percent": [4.7, -2.3], "area_angstrom2": 104.6, "formula": "As24Ga42Ni32Sb24Sc41Si32", "electron_barrier_eV": -0.04, "hole_barrier_eV": 0.45, "interface_energy_J_per_m2": 0.53, "rough_electron_barriers_at_the_semiconductors_upper_and_lower_faces_from_the_field_in_its_middle_eV": [-0.17, 0.09], "depth_of_the_deepest_atom_whose_bonding_differs_from_the_bulks_angstrom": 5.9, "k_mesh": [4, 2, 1], "largest_force_eV_per_angstrom": 0.042, "relaxation_settled": true, "thickest_mixed_layer_angstrom": 2.6, "contact_atoms": 105, "contact_atoms_over_3.6_angstrom_from_the_semiconductors": 72, "structure_from_the_learned_potential": {"lattice_angstrom": [[0.0, 8.351, 0.0], [-12.527, 0.0, 0.0], [4.18, 1.708, 36.856]], "species": ["Si", "Ni", "Si", "Ni", "Si", "Si", "Ni", "Ni", "Si", "Si", "Si", "Si", "Ni", "Ni", "Ni", "Ni", "Sc", "Sc", "Sc", "Sc", "Sc", "Sc", "Sc", "Sc", "As", "As", "Sb", "Sb", "Sb", "Sb", "Sb", "Sb", "Ga", "Ga", "Ga", "Ga", "Ga", "Ga", "As", "As", "As", "As", "As", "As", "Ga", "Ga", "Ga", "Ga", "Ga", "Ga", "Sb", "Sb", "Sb", "Sb", "Sb", "Sb", "Ga", "Ga", "Ga", "Ga", "Ga", "Ga", "As", "As", "As", "As", "As", "As", "Ga", "Ga", "Ga", "Ga", "Ga", "Ga", "Sb", "Sb", "Sb", "Sb", "Sb", "Sb", "Ga", "Ga", "Ga", "Ga", "Ga", "Ga", "As", "As", "As", "As", "As", "As", "Ga", "Ga", "Ga", "Ga", "Ga", "Ga", "Sb", "Sb", "Sc", "Sb", "Sb", "Sb", "Sb", "Ga", "Ga", "Ga", "Ga", "Ga", "Ga", "As", "As", "As", "As", "Sc", "Sc", "Sc", "Sc", "Sc", "Sc", "Sc", "Sc", "Ni", "Ni", "Si", "Si", "Si", "Ni", "Si", "Ni", "Ni", "Ni", "Ni", "Ni", "Si", "Si", "Si", "Si", "Sc", "Sc", "Sc", "Sc", "Sc", "Sc", "Sc", "Sc", "Ni", "Ni", "Ni", "Ni", "Si", "Si", "Si", "Si", "Si", "Si", "Si", "Si", "Ni", "Ni", "Ni", "Ni", "Sc", "Sc", "Sc", "Sc", "Sc", "Sc", "Sc", "Sc", "Ni", "Ni", "Ni", "Ni", "Si", "Si", "Si", "Si", "Si", "Si", "Si", "Si", "Ni", "Ni", "Ni", "Ni", "Sc", "Sc", "Sc", "Sc", "Sc", "Sc", "Sc", "Sc"], "cartesian_positions_angstrom": [[-9.7, 4.32, -14.258], [-5.938, 4.361, -14.249], [-2.9, 0.144, -14.259], [-6.671, 0.19, -14.248], [-3.475, 4.29, -14.248], [-9.128, 0.112, -14.247], [-0.413, 0.266, -14.295], [-12.187, 4.441, -14.291], [-6.036, 6.46, -13.234], [-6.569, 2.288, -13.231], [-12.232, 6.539, -13.241], [-0.372, 2.36, -13.242], [-9.834, 6.403, -13.132], [-9.06, 2.224, -13.124], [-3.537, 6.397, -13.12], [-2.769, 2.23, -13.122], [-1.606, 4.61, -12.278], [-10.992, 0.436, -12.273], [-4.723, 0.284, -12.146], [-7.878, 4.462, -12.121], [-11.066, 4.014, -11.957], [-1.537, 8.194, -11.962], [-4.765, 4.158, -11.822], [-7.836, 8.332, -11.808], [-6.286, 2.187, -10.84], [-6.298, 6.365, -10.84], [-9.603, 6.322, -10.526], [-3.02, 2.143, -10.504], [-9.3, 2.191, -10.431], [-3.303, 6.365, -10.416], [-12.549, 6.194, -10.119], [-0.048, 2.018, -10.119], [-8.454, 4.314, -8.831], [-8.382, 8.332, -8.854], [-4.071, 0.129, -8.781], [-4.148, 4.165, -8.82], [-12.487, 8.328, -8.407], [-0.041, 4.149, -8.407], [-10.346, -0.019, -7.24], [-10.413, 4.168, -7.238], [-6.235, 0.032, -7.439], [-6.296, 4.204, -7.442], [-2.104, 8.342, -7.222], [-2.176, 4.158, -7.23], [-10.433, 6.252, -5.872], [-10.428, 2.075, -5.877], [-6.259, 6.285, -5.982], [-6.266, 2.11, -5.982], [-2.099, 6.249, -5.869], [-2.095, 2.078, -5.865], [-8.351, 6.264, -4.326], [-8.351, 2.088, -4.326], [-4.176, 6.264, -4.326], [-4.176, 2.088, -4.326], [-12.527, 6.264, -4.326], [0.0, 2.088, -4.326], [-8.351, 8.351, -2.748], [-8.351, 4.176, -2.748], [-4.176, 8.351, -2.748], [-4.176, 4.176, -2.748], [0.0, 0.0, -2.748], [0.0, 4.176, -2.748], [-10.439, 0.0, -1.374], [-10.439, 4.176, -1.374], [-6.264, 0.0, -1.374], [-6.264, 4.176, -1.374], [-2.088, 8.351, -1.374], [-2.088, 4.176, -1.374], [-10.439, 6.264, 0.0], [-10.439, 2.088, 0.0], [-6.264, 6.264, 0.0], [-6.264, 2.088, 0.0], [-2.088, 6.264, 0.0], [-2.088, 2.088, 0.0], [-8.351, 6.264, 1.579], [-8.351, 2.088, 1.579], [-4.176, 6.264, 1.579], [-4.176, 2.088, 1.579], [-12.527, 6.264, 1.579], [0.0, 2.088, 1.579], [-8.351, 8.351, 3.158], [-8.351, 4.176, 3.158], [-4.176, 8.351, 3.158], [-4.176, 4.176, 3.158], [0.0, 0.0, 3.158], [0.0, 4.176, 3.158], [-10.439, 0.0, 4.531], [-10.439, 4.176, 4.531], [-6.264, 0.0, 4.531], [-6.264, 4.176, 4.531], [-2.088, 8.351, 4.531], [-2.088, 4.176, 4.531], [-10.412, 6.157, 5.91], [-10.384, 2.208, 5.958], [-6.234, 6.262, 5.95], [-6.218, 2.088, 5.945], [-2.07, 6.28, 5.863], [-2.078, 2.083, 5.865], [-4.119, 1.749, 7.49], [-4.137, 6.597, 7.505], [-10.399, 8.327, 7.562], [-0.019, 5.92, 7.504], [-12.536, 2.435, 7.539], [-8.267, 2.062, 7.788], [-8.305, 6.183, 7.783], [-0.646, -0.012, 8.322], [-3.776, 4.159, 8.343], [-5.351, -0.015, 9.65], [-11.288, 4.142, 9.733], [-8.745, 4.091, 9.637], [-7.864, 8.247, 9.615], [-5.567, 4.185, 10.005], [-11.319, -0.004, 10.045], [-2.012, 4.112, 10.07], [-2.234, 8.274, 10.125], [-3.738, 6.187, 10.793], [-0.501, 2.075, 10.844], [-9.87, 6.382, 10.964], [-6.836, 2.173, 11.01], [-3.666, 1.974, 11.09], [-0.56, 6.102, 11.146], [-9.904, 1.815, 11.372], [-6.838, 5.997, 11.43], [-7.954, -0.03, 12.143], [-8.811, 4.149, 12.161], [-5.413, 8.222, 12.217], [-11.321, 4.027, 12.245], [-4.956, 4.005, 12.373], [-2.579, 4.216, 12.382], [-11.791, 8.159, 12.419], [-1.617, 0.037, 12.408], [-4.781, 6.129, 13.33], [-11.132, 6.125, 13.35], [-11.97, 1.922, 13.342], [-5.588, 1.956, 13.349], [-2.359, 6.302, 13.374], [-1.872, 2.125, 13.376], [-8.685, 6.229, 13.386], [-8.076, 2.053, 13.384], [-3.666, 0.192, 14.391], [-9.928, 0.181, 14.382], [-0.56, 4.365, 14.389], [-6.817, 4.352, 14.374], [-9.944, 3.783, 14.644], [-3.656, 3.825, 14.794], [-0.58, 7.994, 14.826], [-6.808, 7.97, 14.624], [-2.545, 6.23, 15.715], [-8.8, 6.222, 15.699], [-1.69, 2.052, 15.717], [-7.965, 2.041, 15.699], [-11.224, 6.059, 15.687], [-4.976, 6.092, 15.682], [-11.785, 1.912, 15.69], [-5.536, 1.892, 15.684], [-2.423, -0.048, 16.854], [-8.621, -0.044, 16.794], [-1.818, 4.128, 16.847], [-8.132, 4.131, 16.795], [-11.052, 8.144, 16.834], [-4.858, 8.169, 16.807], [-11.908, 3.987, 16.812], [-5.699, 3.975, 16.828], [-3.688, 2.227, 17.826], [-9.953, 2.214, 17.802], [-0.545, 6.399, 17.826], [-6.806, 6.391, 17.799], [-9.943, 5.856, 18.141], [-3.685, 5.842, 18.141], [-0.551, 1.663, 18.143], [-6.816, 1.684, 18.138], [-2.526, -0.094, 19.166], [-8.811, -0.077, 19.115], [-1.708, 4.079, 19.161], [-7.954, 4.097, 19.118], [-11.234, 8.115, 19.158], [-4.96, 8.12, 19.128], [-11.805, 3.945, 19.131], [-5.532, 3.945, 19.155], [-2.379, 1.986, 20.271], [-8.652, 2.014, 20.239], [-1.856, 6.16, 20.272], [-8.108, 6.189, 20.24], [-11.096, 1.861, 20.27], [-4.812, 1.851, 20.274], [-11.948, 6.024, 20.275], [-5.665, 6.036, 20.27], [-3.716, 4.246, 21.26], [-9.983, 4.281, 21.211], [-0.521, 0.071, 21.264], [-6.78, 0.106, 21.212], [-9.941, 7.927, 21.6], [-3.687, 7.888, 21.578], [-0.554, 3.713, 21.584], [-6.824, 3.753, 21.602]]}, "structure_relaxed_in_r2scan": {"lattice_angstrom": [[0.0, 8.351, 0.0], [-12.527, 0.0, 0.0], [4.191, 1.603, 36.86]], "species": ["Si", "Ni", "Si", "Ni", "Si", "Si", "Ni", "Ni", "Si", "Si", "Si", "Si", "Ni", "Ni", "Ni", "Ni", "Sc", "Sc", "Sc", "Sc", "Sc", "Sc", "Sc", "Sc", "As", "As", "Sb", "Sb", "Sb", "Sb", "Sb", "Sb", "Ga", "Ga", "Ga", "Ga", "Ga", "Ga", "As", "As", "As", "As", "As", "As", "Ga", "Ga", "Ga", "Ga", "Ga", "Ga", "Sb", "Sb", "Sb", "Sb", "Sb", "Sb", "Ga", "Ga", "Ga", "Ga", "Ga", "Ga", "As", "As", "As", "As", "As", "As", "Ga", "Ga", "Ga", "Ga", "Ga", "Ga", "Sb", "Sb", "Sb", "Sb", "Sb", "Sb", "Ga", "Ga", "Ga", "Ga", "Ga", "Ga", "As", "As", "As", "As", "As", "As", "Ga", "Ga", "Ga", "Ga", "Ga", "Ga", "Sb", "Sb", "Sc", "Sb", "Sb", "Sb", "Sb", "Ga", "Ga", "Ga", "Ga", "Ga", "Ga", "As", "As", "As", "As", "Sc", "Sc", "Sc", "Sc", "Sc", "Sc", "Sc", "Sc", "Ni", "Ni", "Si", "Si", "Si", "Ni", "Si", "Ni", "Ni", "Ni", "Ni", "Ni", "Si", "Si", "Si", "Si", "Sc", "Sc", "Sc", "Sc", "Sc", "Sc", "Sc", "Sc", "Ni", "Ni", "Ni", "Ni", "Si", "Si", "Si", "Si", "Si", "Si", "Si", "Si", "Ni", "Ni", "Ni", "Ni", "Sc", "Sc", "Sc", "Sc", "Sc", "Sc", "Sc", "Sc", "Ni", "Ni", "Ni", "Ni", "Si", "Si", "Si", "Si", "Si", "Si", "Si", "Si", "Ni", "Ni", "Ni", "Ni", "Sc", "Sc", "Sc", "Sc", "Sc", "Sc", "Sc", "Sc"], "cartesian_positions_angstrom": [[-9.7, 4.392, -14.266], [-5.933, 4.41, -14.262], [-2.903, 0.221, -14.269], [-6.676, 0.239, -14.263], [-3.524, 4.365, -14.277], [-9.087, 0.193, -14.282], [-0.461, 0.387, -14.343], [-12.145, 4.563, -14.346], [-6.006, 6.51, -13.246], [-6.612, 2.343, -13.245], [-12.269, 6.653, -13.277], [-0.338, 2.482, -13.274], [-9.902, 6.483, -13.206], [-9.049, 2.292, -13.161], [-3.556, 6.466, -13.158], [-2.708, 2.312, -13.191], [-1.624, 4.715, -12.346], [-10.983, 0.531, -12.35], [-4.719, 0.342, -12.108], [-7.897, 4.518, -12.064], [-11.089, 4.052, -11.967], [-1.522, 8.222, -11.973], [-4.738, 4.181, -11.787], [-7.869, 8.36, -11.778], [-6.258, 2.231, -10.885], [-6.336, 6.411, -10.883], [-9.701, 6.372, -10.595], [-2.93, 2.171, -10.565], [-9.359, 2.216, -10.452], [-3.266, 6.394, -10.434], [-12.622, 6.119, -10.08], [0.014, 1.939, -10.085], [-8.432, 4.375, -8.896], [-8.345, 8.325, -8.879], [-4.092, 0.189, -8.837], [-4.194, 4.146, -8.851], [-12.491, 8.255, -8.38], [-0.042, 4.075, -8.382], [-10.324, -0.06, -7.245], [-10.39, 4.138, -7.253], [-6.234, 0.014, -7.382], [-6.303, 4.186, -7.38], [-2.131, 8.314, -7.23], [-2.205, 4.117, -7.24], [-10.428, 6.213, -5.882], [-10.425, 2.045, -5.897], [-6.258, 6.272, -5.964], [-6.267, 2.098, -5.963], [-2.102, 6.217, -5.889], [-2.1, 2.043, -5.875], [-8.351, 6.264, -4.326], [-8.351, 2.088, -4.326], [-4.176, 6.264, -4.326], [-4.176, 2.088, -4.326], [-12.527, 6.264, -4.326], [0.0, 2.088, -4.326], [-8.351, 8.351, -2.748], [-8.351, 4.176, -2.748], [-4.176, 8.351, -2.748], [-4.176, 4.176, -2.748], [0.0, 0.0, -2.748], [0.0, 4.176, -2.748], [-10.439, 0.0, -1.374], [-10.439, 4.176, -1.374], [-6.264, 0.0, -1.374], [-6.264, 4.176, -1.374], [-2.088, 8.351, -1.374], [-2.088, 4.176, -1.374], [-10.439, 6.264, 0.0], [-10.439, 2.088, 0.0], [-6.264, 6.264, 0.0], [-6.264, 2.088, 0.0], [-2.088, 6.264, 0.0], [-2.088, 2.088, 0.0], [-8.351, 6.264, 1.579], [-8.351, 2.088, 1.579], [-4.176, 6.264, 1.579], [-4.176, 2.088, 1.579], [-12.527, 6.264, 1.579], [0.0, 2.088, 1.579], [-8.351, 8.351, 3.158], [-8.351, 4.176, 3.158], [-4.176, 8.351, 3.158], [-4.176, 4.176, 3.158], [0.0, 0.0, 3.158], [0.0, 4.176, 3.158], [-10.439, 0.0, 4.531], [-10.439, 4.176, 4.531], [-6.264, 0.0, 4.531], [-6.264, 4.176, 4.531], [-2.088, 8.351, 4.531], [-2.088, 4.176, 4.531], [-10.444, 6.145, 5.939], [-10.436, 2.202, 5.954], [-6.218, 6.264, 5.991], [-6.201, 2.081, 5.966], [-2.072, 6.272, 5.86], [-2.098, 2.079, 5.865], [-4.109, 1.726, 7.524], [-4.112, 6.674, 7.523], [-10.331, 8.312, 7.574], [-0.066, 5.888, 7.534], [-12.581, 2.503, 7.536], [-8.26, 2.049, 7.81], [-8.292, 6.202, 7.868], [-0.639, 0.012, 8.31], [-3.712, 4.188, 8.299], [-5.443, -0.067, 9.752], [-11.204, 4.092, 9.833], [-8.688, 4.092, 9.63], [-7.925, 8.277, 9.702], [-5.519, 4.152, 10.003], [-11.306, -0.021, 10.046], [-2.014, 4.091, 10.119], [-2.19, 8.252, 10.174], [-3.745, 6.195, 10.763], [-0.466, 2.082, 10.81], [-9.876, 6.375, 10.978], [-6.812, 2.201, 11.061], [-3.661, 1.969, 11.065], [-0.524, 6.093, 11.109], [-9.893, 1.816, 11.367], [-6.825, 5.985, 11.4], [-7.914, -0.05, 12.21], [-8.82, 4.119, 12.185], [-5.454, 8.217, 12.279], [-11.28, 4.027, 12.306], [-4.927, 4.024, 12.389], [-2.606, 4.238, 12.416], [-11.781, 8.172, 12.44], [-1.561, 0.065, 12.437], [-4.75, 6.142, 13.352], [-11.11, 6.151, 13.388], [-11.985, 1.93, 13.371], [-5.595, 1.983, 13.381], [-2.356, 6.317, 13.379], [-1.85, 2.144, 13.381], [-8.683, 6.234, 13.395], [-8.06, 2.05, 13.413], [-3.671, 0.213, 14.398], [-9.928, 0.198, 14.41], [-0.536, 4.384, 14.401], [-6.802, 4.368, 14.394], [-9.918, 3.797, 14.694], [-3.627, 3.838, 14.813], [-0.588, 8.011, 14.843], [-6.82, 7.982, 14.691], [-2.515, 6.21, 15.722], [-8.775, 6.188, 15.695], [-1.701, 2.036, 15.724], [-7.97, 2.018, 15.706], [-11.195, 6.096, 15.699], [-4.937, 6.121, 15.691], [-11.802, 1.939, 15.704], [-5.544, 1.922, 15.694], [-2.445, -0.054, 16.859], [-8.65, -0.067, 16.822], [-1.783, 4.121, 16.854], [-8.09, 4.112, 16.819], [-11.076, 8.185, 16.846], [-4.852, 8.21, 16.825], [-11.9, 4.034, 16.827], [-5.666, 4.015, 16.827], [-3.69, 2.239, 17.824], [-9.965, 2.219, 17.791], [-0.531, 6.409, 17.826], [-6.78, 6.393, 17.787], [-9.925, 5.854, 18.142], [-3.665, 5.834, 18.149], [-0.556, 1.658, 18.153], [-6.821, 1.682, 18.14], [-2.527, -0.134, 19.161], [-8.803, -0.1, 19.129], [-1.698, 4.04, 19.158], [-7.955, 4.076, 19.13], [-11.218, 8.13, 19.152], [-4.937, 8.127, 19.131], [-11.812, 3.952, 19.134], [-5.537, 3.96, 19.142], [-2.406, 1.949, 20.272], [-8.678, 2.007, 20.222], [-1.82, 6.127, 20.273], [-8.074, 6.182, 20.221], [-11.084, 1.875, 20.268], [-4.818, 1.863, 20.253], [-11.933, 6.037, 20.261], [-5.668, 6.053, 20.268], [-3.718, 4.232, 21.247], [-9.976, 4.295, 21.21], [-0.509, 0.058, 21.256], [-6.778, 0.119, 21.206], [-9.939, 7.905, 21.584], [-3.676, 7.842, 21.584], [-0.554, 3.667, 21.582], [-6.816, 3.731, 21.58]]}}], "notes_on_the_results": {"notes": ["in cells 1 and 2 the two interfaces together are rich in the semiconductor's anions, as the search could choose among a face's endings and add atoms; a real contact with fewer to draw on could have another barrier", "at electron barriers under 0.19 eV the Fermi level is inside r²SCAN's own conduction band, whose electrons may hold the barrier up", "in 1 of its 2 cells the two crystals have mixed, so the interface isn't abrupt: the barrier there is that of the mixed layer found, and not of the contact's own crystal and face, and the interface energy includes the heat of that reaction, as far as this thin cell and short search let it go", "the search could add or remove atoms at the chemical potentials given, as if from a reservoir, and the interface energy includes what that gained; had the two crystals been their only source, with pure elements left over or the alloy's proportions shifted, the same cells would give 1.72 J/m², or less if those elements reacted in turn", "along (001) this ordered alloy is a stack of pure planes, and the search tried only three of each face's four endings, so which parent compound's layer meets the contact, and a surplus of up to a plane, may come from that limit or from only a slight preference"]}, "run_times": ["structure search with the learned potential PET-MAD, 3 runs (174 to 208 atoms): 883 to 1,249 s each on 16 vCPUs (AMD EPYC).", "r²SCAN relaxation in our DFT code, 2 runs (195 to 208 atoms): 191 to 281 s each on 60 vCPUs (AMD EPYC).", "r²SCAN single point in our DFT code (208 atoms): 754 s on 60 vCPUs (AMD EPYC).", "r²SCAN single point in our DFT code (195 atoms): 161 s on 60 vCPUs (Intel Xeon)."]}